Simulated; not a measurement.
{"fragment": "HF", "formula": "HF", "face": "γ-TiAl(110)", "about": "Part of a network of reactions for the thermal atomic layer deposition of TiAl on itself. The slab was cut from the crystal at rev-vdW-DF2's lattice (a = 2.808, c = 4.064 Å), and is 8.4 Å thick, with its lowest 57% of atoms held and Al outermost. Its indices are those of the usual four-atom cell, whose a is √2 times that one. In rev-vdW-DF2 it had the lowest surface energy, by only 1 to 3%, of 8 endings of 5 low-index faces that aren't polar, each in its smallest cell, at chemical potentials midway between those of the film's equilibria with its two neighbouring solids. In rev-vdW-DF2's tests of this slab with Cl, CO and an adatom, a finer k-mesh than the energies' moved an energy of adsorption by up to 0.02 eV (1.3%), a wider cell (where the site was the same) by 0.02 eV (1.4%), and more held layers by 0.09 eV (6.0%), where the percentages are of those energies' mean size. The film is taken to be this form of the crystal, though it may grow in another, or be amorphous. The clean slab has no moment in rev-vdW-DF2, but r²SCAN+rVV10 has a magnetic state that is 5 meV an atom lower, which isn't used.", "method": "Plane-wave PAW DFT. rev-vdW-DF2 made the structures and vibrations, from starts that learned potentials proposed, and r²SCAN+rVV10, optB88-vdW and RPBE are single points on those structures. optB88-vdW is close kin to rev-vdW-DF2, so their agreement shows little, and RPBE has no dispersion, so it binds large fragments too weakly. A star marks what is adsorbed. Each fragment is alone in its cell on a clean face, where a film that grows is crowded and rough. Energies are electronic, with no zero-point energy unless they say so. The slab is Al48Ti36, with its lowest 48 atoms held, in a cell of 1.37 nm² by 25 Å, with a dipole correction. Its k-mesh is 2×2 shifted for structures and 3×3 for energies, which are extrapolated from a Gaussian smearing of 0.2 eV. Each energy had a search for lower electronic states. rev-vdW-DF2's also tested for a magnet, and the other methods have spin only where it found one. Free molecules and solids were relaxed in rev-vdW-DF2 too, in cells and meshes of their own, and each method has one cutoff for them and the slab. Atoms count as bonded within 1.22 times the sum of their covalent radii plus 0.1 Å, and hollows of different stacking aren't told apart. Wavenumbers are with the slab held still, so by the reduced mass the stretch of a bond to one of its atoms is too low, by up to about half where that atom is much the lighter.", "search": "The learned potential PET-MAD relaxed 32 starts, which were made by docking it at random sites. It then tried 16 changes to the lowest. Another learned potential relaxed 48 more starts. DFT relaxed 3 of the proposed structures.", "known_errors": ["Against 9 binding energies of H, O and small molecules on Ru, Rh and Ir, derived from measurements, the mean absolute error was 0.33 eV (29% of the mean size) in rev-vdW-DF2, 0.49 (43%) in r²SCAN+rVV10, 0.33 (29%) in optB88-vdW and 0.29 (25%) in RPBE. In rev-vdW-DF2, all of them were too strong. RPBE's error is mostly that of NH₃ and two alkanes, which it binds too weakly or not at all. In rev-vdW-DF2, 7 differences between them of over 0.2 eV (0.61 on average) were 25% off, and 100% had the right sign. So rev-vdW-DF2 missed our pass mark (0.2 eV and 25%, with differences under 50% off and 85% right in sign). Trends between faces are barely tested. No measured case had a halogen, a precursor or a large ligand, or was on Mo or a compound.", "A random 75 early fragments were searched again, about three times as hard and from another seed. In rev-vdW-DF2 that found a state over 0.1 eV lower (3% of a mean formation energy) in 6 of them, by at most 0.8 eV. The larger ones among them had had about 50 to 65 starts on PET-MAD, where later ones have 112."], "first_starts_that_became_something_else_on_PET-MAD": {"F* + H*": 1}, "adsorption_energy_eV": {"reaction": "HF(g) → HF*", "rev-vdW-DF2": -0.26, "r²SCAN+rVV10": -0.28, "optB88-vdW": -0.27, "RPBE": -0.14, "range": "0.14 eV, 59% of their mean size (0.02 eV without RPBE)", "signs": "agree"}, "desorption": {"about": "Whole, by detailed balance with an ideal gas, assuming that every collision sticks with no barrier, on 15 sites a nm². It may react sooner. The adsorbate's atoms vibrate harmonically on a rigid slab, with imaginary modes and those under 50 cm⁻¹ raised to that, which understates the entropy of what is loosely bound.", "°C": [200, 300, 400], "rev-vdW-DF2_zero_point_change_on_adsorbing_eV": 0.02, "free_energy_of_adsorption_at_10_Pa_eV": {"rev-vdW-DF2": [0.64, 0.82, 1.0], "r²SCAN+rVV10": [0.63, 0.81, 0.99], "optB88-vdW": [0.63, 0.81, 0.99], "RPBE": [0.76, 0.94, 1.12]}, "log10_rate_constant_per_s": {"rev-vdW-DF2": [11.1, 11.4, 11.7], "r²SCAN+rVV10": [10.9, 11.3, 11.6], "optB88-vdW": [11.0, 11.4, 11.6], "RPBE": [12.4, 12.5, 12.6], "range": [1.5, 1.2, 1.0], "range_without_RPBE": [0.2, 0.1, 0.1]}}, "in_rev-vdW-DF2": {"bonded": "no bond to the slab", "bonds_to_the_slab_Å": "none, and the nearest contact is 2.94 Å", "own_bonds_Å": {"F1–H2": 0.95}, "bader_charge_e": -0.12, "bader_charges_e": {"F1": -0.75, "H2": 0.63}, "work_function_eV": {"clean": 4.29, "with_it": 4.69}, "largest_move_of_a_slab_atom_Å": 0.02, "wavenumbers_cm-1": "21 31 87 258 290 3505", "structure_Å": "F1 0.00 0.00 2.65; H2 0.00 0.01 1.70"}, "doubts": ["Some of these results are doubtful; see the notes after them."], "notes_on_the_results": {"doubts": ["In DFT 2 of its 3 starts didn't stay whole, and the lowest of those became F* + H*, so this minimum may be a high and short-lived one, whose energy is no guide to how strongly the face binds it."]}, "run_times": ["a search for a fragment's poses with the learned potential PET-MAD (86 atoms): 147 s on 16 vCPUs (AMD EPYC).", "relaxations with a learned potential, and not DFT (86 atoms): 9 s on one shared H100.", "rev-vdW-DF2 relaxation of a slab, 4 runs (84 to 86 atoms): 24 to 543 s each on 16 vCPUs (AMD EPYC, Intel Xeon).", "rev-vdW-DF2 single point on a slab, with a search for lower electronic states, 3 runs (84 to 86 atoms): 22 to 519 s each on 16 vCPUs (AMD EPYC, Intel Xeon).", "r²SCAN+rVV10 single point on a slab, with a search for lower electronic states, 2 runs (84 to 86 atoms): 85 to 144 s each on 16 vCPUs (AMD EPYC).", "optB88-vdW single point on a slab, with a search for lower electronic states, 2 runs (84 to 86 atoms): 35 to 46 s each on 16 vCPUs (AMD EPYC, Intel Xeon).", "RPBE single point on a slab, with a search for lower electronic states, 2 runs (84 to 86 atoms): 26 to 32 s each on 16 vCPUs (AMD EPYC).", "rev-vdW-DF2 force constants of an adsorbate by finite differences in the DFT code (86 atoms): 268 s on 16 vCPUs (Intel Xeon)."]}